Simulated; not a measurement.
{"formula": "SrY5In6", "space_group": "Immm", "property": "Bader charges", "method": {"name": "r²SCAN, with Bader's analysis of the density", "program": "our DFT code", "known_error": "In our tests on over 100 crystals, our DFT code's and VASP's mean charges of an element differed by 0.01 e in the median, and by about 0.3 e at most, in perchlorates, where our DFT code's match a calculation with all the electrons."}, "notes": ["Sites are numbered by element in the order of the structure's list, and are given only where an element's atoms differ by 0.05 e or more.", "A Bader charge is not an oxidation state: in a salt it's usually smaller, and in an alloy it also counts how the atoms share the space.", "Our own script averages the atoms' charges, and gives any maximum of the density on a bond between two like atoms of a non-metal or metalloid to those atoms.", "Electrons between the atoms, as in an electride, count as an atom's unless the density has a maximum there."], "structure": {"cell": {"a": 5.377, "b": 7.572, "c": 16.126}, "sites": [["Sr", "2a", 0, 0, 0], ["Y", "2d", 0.5, 0, 0.5], ["Y", "4i", 0, 0, 0.3301], ["Y", "4j", 0.5, 0, 0.1592], ["In", "4h", 0, 0.2312, 0.5], ["In", "8l", 0, 0.2593, 0.1711]], "relaxed_in": "r²SCAN", "starting_structure": "a calculated one from the Alexandria database"}, "values": {"mean_charges_e": {"Sr": 1.22, "Y": 1.43, "In": -1.39}, "charges_of_unlike_sites_e": {"In1": -1.44, "In2": -1.37}, "mean_basin_volumes_Å3": {"Sr": 19.7, "Y": 18.9, "In": 35.7}}, "ground_state": {"method": "r²SCAN", "program": "our DFT code", "energy_above_hull_meV_per_atom": 34, "magnetic_order": "none"}, "run_times": {"this_property": ["Our DFT code, r²SCAN single point with Bader charges (12 atoms, 243 k-points): 34 s on 4 vCPUs (AMD EPYC)."]}}